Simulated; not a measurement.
{"formula": "K5CrO4F2", "space_group": "Amm2", "property": "band gap", "method": {"name": "HSE06, without phonons or spin–orbit coupling", "program": "dft", "known_error": "In our tests on 44 magnetic insulators of 3d metals, HSE06 missed the measured gap, mostly an edge of absorption, by 0.7 eV on average, and was usually too wide."}, "notes": ["The least direct gap is taken within one spin.", "HSE06's band edges were sought on its k-mesh, at points where the ground state's bands lie at or near their edges, and where its own levels pointed to a narrower gap. So a place that symmetry doesn't fix is usually taken from those bands, and is only rough.", "Coordinates of k are in the reciprocal axes of the conventional cell.", "The remaining notes are on the crystal's structure and ground state.", "r²SCAN+U can choose the wrong magnetic order, or give one to a crystal that really has none."], "caution": "The crystal's structure or ground state is in some doubt; see the notes after the results.", "structure": {"cell": {"a": 7.616, "b": 9.491, "c": 6.198}, "sites": [["K", "2a", 0, 0, 0], ["K", "8f", 0.2628, 0.1876, 0.481], ["Cr", "2b", 0.5, 0, 0.9799], ["O", "4c", 0.3197, 0, 0.144], ["O", "4e", 0.5, 0.1427, 0.8126], ["F", "4d", 0, 0.2173, 0.7417]], "relaxed_in": "r²SCAN+U (U = 1 eV on Cr)", "starting_structure": "a calculated one from the Alexandria database"}, "values": {"band_gap_eV": 2.45, "gap_type": "indirect", "valence_top_at": "near k = (0.5, 0, 0.32)", "conduction_bottom_at": "zone-boundary point k = (0, 1, 0)", "least_direct_gap_eV": 2.6, "least_direct_gap_at": "zone-boundary point k = (0, 1, 0)", "sizes_of_the_largest_moments_within_atomic_spheres_μB": {"Cr": 0.78}}, "ground_state": {"method": "r²SCAN+U", "program": "dft", "energy_above_hull_meV_per_atom": 39, "band_gap_eV": 0.66, "magnetic_order": "ferromagnetic", "kind_of_order_is_decided_in_this_method": false}, "notes_on_the_results": {"notes": ["Both edges belong to the majority spin.", "The remaining notes are on the crystal's structure and ground state.", "The magnetic order is undecided, since the lowest states are too close to rank with confidence.", "The gap depends on the order: in r²SCAN+U and on the same k-points, another state, with opposed spins and no net moment, has a gap that is 0.10 eV wider."]}, "run_times": {"this_property": ["HSE06 single point with band energies (12 atoms, 45 k-points, bands at 6 k-points, spin-polarised): 65 s on 16 vCPUs (Intel Xeon)."]}}